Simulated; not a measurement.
{"formula": "LuMg2Cr3S8", "space_group": "R-3m", "property": "Bader charges", "method": {"name": "r²SCAN, with Bader's analysis of the density", "program": "our DFT code", "known_error": "In our tests on over 100 crystals, our DFT code's and VASP's mean charges of an element differed by 0.01 e in the median, and by about 0.3 e at most, in perchlorates, where our DFT code's match a calculation with all the electrons."}, "notes": ["Sites are numbered by element in the order of the structure's list, and are given only where an element's atoms differ by 0.05 e or more.", "A Bader charge is not an oxidation state: in a salt it's usually smaller, and in an alloy it also counts how the atoms share the space.", "Our own script averages the atoms' charges, and gives any maximum of the density on a bond between two like atoms of a non-metal or metalloid to those atoms.", "The remaining notes are on the crystal's structure and ground state.", "r²SCAN can choose the wrong magnetic order, or give one to a crystal that really has none."], "caution": "The crystal's structure or ground state is in some doubt; see the notes after the results.", "structure": {"cell": {"a": 7.309, "c": 18.107}, "sites": [["Lu", "3a", 0, 0, 0], ["Mg", "6c", 0, 0, 0.3755], ["Cr", "9d", 0.5, 0, 0.5], ["S", "6c", 0, 0, 0.2374], ["S", "18h", 0.1573, 0.8427, 0.0944]], "relaxed_in": "r²SCAN", "starting_structure": "a calculated one from the Materials Project"}, "values": {"mean_charges_e": {"Lu": 1.98, "Mg": 1.68, "Cr": 1.45, "S": -1.21}, "charges_of_unlike_sites_e": {"S1": -1.14, "S2": -1.23}, "mean_basin_volumes_Å3": {"Lu": 13.2, "Mg": 6.5, "Cr": 10.0, "S": 27.9}}, "ground_state": {"method": "r²SCAN", "program": "our DFT code", "energy_above_hull_meV_per_atom": 37, "magnetic_order": "antiferromagnetic"}, "notes_on_the_results": {"notes": ["The remaining notes are on the crystal's structure and ground state.", "Without a U, the gap in r²SCAN of a compound with moments on an open d shell can be several times too narrow."]}, "run_times": {"this_property": ["Our DFT code, r²SCAN single point with Bader charges (28 atoms, 75 k-points, spin-polarised): 63 s on 16 vCPUs (Intel Xeon)."]}}